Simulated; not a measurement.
{"formula": "SrAg2O4", "space_group": "I4_1/a", "property": "refractive index and optical absorption", "method": {"name": "r²SCAN by independent particles, moved to HSE06's gap, without excitons, local fields, phonons or spin–orbit coupling", "program": "dft", "known_error": "In our tests on 54 crystals with direct gaps over 1.2 eV, it missed the refractive index measured below the gap by 3% on average, while Abbe numbers were about a quarter too high, and absorption near the edge was often only half the measured."}, "notes": ["The onsets share the error of HSE06's gap. In our one test on a compound with trivalent Cu, Ag or Au, the mixed-valent AgO, HSE06's gap was a few tenths of an eV narrower than the measured one, though it often overstates other metals' gaps between d levels.", "The remaining notes are on the crystal's structure and ground state.", "In our tests on oxides and fluorides of Cu or Ag that is beyond divalent, the gap in r²SCAN was typically 45 to 65% narrower than HSE06's, which may itself be too wide."], "values": {"refractive_index_at_long_wavelengths": 2.5, "electronic_permittivity": 6.27, "refractive_index_at_589_nm": 2.75, "refractive_index_at_589_nm_by_polarisation": {"across c": 2.58, "along c": 3.06}, "birefringence_at_long_wavelengths": 0.382, "birefringence_at_589_nm": 0.481, "abbe_number": null, "onset_of_direct_absorption_at_1_per_μm_eV": 2.67, "onset_above_band_gap_eV": 0.2, "onset_of_direct_absorption_at_10_per_μm_eV": 3.06, "direct_absorption_at_589_nm_per_μm": 0, "efficiency_of_an_ideal_solar_cell_0.5_μm_thick_by_direct_absorption_percent": 8.6}, "structure": {"origin_choice": 2, "cell": {"a": 6.143, "c": 10.2}, "sites": [["Ag", "8c", 0, 0, 0], ["Sr", "4b", 0, 0.25, 0.625], ["O", "16f", 0.1436, 0.0315, 0.8248]], "relaxed_in": "r²SCAN", "starting_structure": "a calculated one from the Open Quantum Materials Database"}, "ground_state": {"method": "r²SCAN", "program": "dft", "energy_above_hull_meV_per_atom": 0, "magnetic_order": "none"}, "notes_on_the_results": {"notes": ["Every transition is moved up by 1.18 eV, which makes the least direct gap 2.58 eV, as in HSE06. The band gap in HSE06 is 2.47 eV, and without phonons nothing is absorbed between the two.", "The transition across r²SCAN's least direct gap, at Γ, is forbidden or nearly so: its Kane energy 2|p|²/m is under 0.01 eV. The first transition at that point whose mean Kane energy is 1 eV or more lies 2.10 eV higher.", "Some polarisation reaches 1 per μm at 2.65 eV, and at 2.73 eV all of them do, a spread of 0.08 eV. By axis, it is first reached at 2.65 eV across c and 2.73 eV along c.", "Up to 10 eV, the mean ε₂, smoothed, has peaks of 16 at 4.4 eV and 4.6 at 8.8 eV.", "The mean index rises by 0.2684 from 656 to 486 nm, for an Abbe number of 6.5, which doesn't count, since the crystal absorbs at or near those wavelengths.", "Sunlight (AM1.5G) offers 6.6 mA/cm² above the band gap of 2.47 eV, of which a film 500 nm thick on a mirror, with no reflection at its front, absorbs 4.3 by direct transitions. With only the radiative loss of a perfect absorber with that gap, a film's efficiency would be 8.6%.", "In hindsight, the test on AgO probably shows no error of HSE06's."]}, "run_times": {"this_property": ["HSE06 single point with band energies (14 atoms, 75 k-points, bands at 5 k-points): 29 s on 16 vCPUs (AMD EPYC).", "r²SCAN single point with independent-particle optics, 2 runs (14 atoms, 5×5×5 k-mesh): 11 s (1 k-point for the optics, 29 empty bands) and 2.1 min (52 empty bands) on 4 vCPUs (AMD EPYC).", "Together these used 17 vCPU-minutes."]}}